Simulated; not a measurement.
{"formula": "LaMg2NbN4", "space_group": "Pmn2_1", "property": "band gap", "method": {"name": "HSE06, without phonons or spin–orbit coupling, but for the values that name the coupling", "program": "dft", "known_error": "In our tests on 150 semiconductors to which it gave 1 to 4 eV, HSE06 missed the measured gap by 0.3 eV on average, and was up to about 1 eV too narrow in ionic ones."}, "notes": ["Coordinates of k are in the reciprocal axes of the conventional cell."], "values": {"band_gap_eV": 3.5, "gap_type": "indirect", "valence_top_at": "zone-boundary point k = (0, 0.5, 0)", "conduction_bottom_at": "Γ", "least_direct_gap_eV": 3.75, "least_direct_gap_at": "Γ", "band_gap_with_spin_orbit_eV": 3.49}, "structure": {"cell": {"a": 7.4, "b": 5.938, "c": 5.465}, "sites": [["La", "2a", 0, 0.1776, 0], ["Mg", "4b", 0.2493, 0.3316, 0.4846], ["Nb", "2a", 0, 0.8056, 0.4797], ["N", "2a", 0, 0.1352, 0.5322], ["N", "2a", 0, 0.786, 0.1245], ["N", "4b", 0.2162, 0.6608, 0.6055]], "relaxed_in": "r²SCAN", "starting_structure": "a calculated one from the Alexandria database"}, "ground_state": {"method": "r²SCAN", "program": "dft", "energy_above_hull_meV_per_atom": 10, "band_gap_eV": 2.84, "magnetic_order": "none"}, "notes_on_the_results": {"notes": ["The gap with spin–orbit coupling is HSE06's, less the 0.01 eV that the coupling takes from the gap in r²SCAN on this structure."]}, "run_times": {"this_property": ["HSE06 single point with band energies (16 atoms, 54 k-points, bands at 7 k-points): 40 s on 16 vCPUs (AMD EPYC).", "r²SCAN+SOC single point with band energies (16 atoms, 36 k-points, with a search for the band edges over many further k-points): 54 s on 16 vCPUs (AMD EPYC).", "Together these used 25 vCPU-minutes.", "Of these, the runs added for a study of the band edges with spin–orbit coupling (methods run: r²SCAN+SOC) used 14 vCPU-minutes.", "A calculation may also rest on runs that weren't added for it."]}}